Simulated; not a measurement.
{"formula": "Mn3CrO6", "space_group": "R-3", "property": "dielectric response", "method": {"name": "r²SCAN+U (U = 1.7 eV on Mn and 1 eV on Cr) finite displacements for the vibrations and the Born charges, by forces and Berry phases, and HSE06 perturbation theory for the electronic permittivity, at 0 K, in its magnetic order", "program": "dft", "known_error": "In our tests of this method on magnetic insulators in which HSE06 gave a value, most of them with a U, the electronic permittivity was typically 5% from the measured one (12 crystals, whose mean errors reached 10%), and the static one typically 7% (15, many measured at room temperature, whose mean errors reached 21%)."}, "notes": ["Perturbation theory here doesn't take r²SCAN with spin, so the electronic permittivity is HSE06's, on the same structure.", "The indices and the reflectance, at normal incidence, hold well below the gap and above the vibrations, and the polarisability is by Clausius and Mossotti's relation. A single permittivity is a mean over directions, and the single index and the reflectance follow from the mean electronic permittivity. The principal indices are listed lowest first, and the birefringence is their spread.", "Tensors have x along a and y in the plane of a and b, and a Born tensor is that of the atom at its site's listed position, with a row for each direction of the field. An element's sites are numbered in the structure's order.", "The listed frequencies are harmonic, at Γ and transverse, with each degenerate set given once. Stability away from Γ wasn't calculated.", "The remaining notes are on the crystal's structure and ground state.", "In our tests on oxides, the gap in r²SCAN with a U missed measured ones by 0.5 eV on average, and was about as often too wide as too narrow.", "r²SCAN+U can choose the wrong magnetic order, or give one to a crystal that really has none."], "caution": "Some of these results are doubtful; see the notes after them.", "structure": {"cell": {"a": 8.611, "c": 9.589}, "sites": [["Mn", "18f", 0.0376, 0.2796, 0.2011], ["Cr", "3a", 0, 0, 0], ["Cr", "3b", 0, 0, 0.5], ["O", "18f", 0.0028, 0.1983, 0.3929], ["O", "18f", 0.0035, 0.1804, 0.873]], "relaxed_in": "r²SCAN+U (U = 1.7 eV on Mn and 1 eV on Cr)", "starting_structure": "a calculated one from the Open Quantum Materials Database"}, "values": {"static_permittivity": 20.3, "electronic_permittivity": 6.08, "ionic_permittivity": 14.2, "refractive_index": 2.47, "principal_refractive_indices": [2.449, 2.449, 2.502], "birefringence": 0.054, "reflectance_below_the_gap": 0.179, "electronic_polarisability_Å3_per_formula_unit": 15.4, "static_permittivity_tensor": [[20.6, 0, 0], [0, 20.6, 0], [0, 0, 19.7]], "electronic_permittivity_tensor": [[6.0, 0, 0], [0, 6.0, 0], [0, 0, 6.26]], "born_charges_e": [{"site": "Mn", "mean": 3.4, "tensor": [[3.58, -0.14, -0.41], [-0.17, 2.89, -0.05], [-0.2, -0.39, 3.72]]}, {"site": "Cr1", "mean": 2.64, "tensor": [[2.12, -0.04, 0], [0.04, 2.12, 0], [0, 0, 3.67]]}, {"site": "Cr2", "mean": 2.86, "tensor": [[3.57, 0.11, 0], [-0.11, 3.57, 0], [0, 0, 1.44]]}, {"site": "O1", "mean": -2.18, "tensor": [[-1.55, 0.17, 0.15], [0.22, -1.97, 0.32], [0.06, 0.75, -3.03]]}, {"site": "O2", "mean": -2.14, "tensor": [[-2.08, 0.02, -0.6], [0.03, -2.78, 0.59], [-0.37, 0.25, -1.54]]}], "infrared_active_frequencies_cm-1": [104, 109, 203, 211, 245, 265, 296, 324, 333, 367, 401, 433, 448, 472, 491, 497, 544, 570, 597, 628], "permittivity_that_each_adds": [5.48, 2.12, 0.01, 0.43, 1.03, 0.04, 0.54, 0.17, 0.05, 0.01, 0.13, 0.0, 1.28, 0.68, 0.25, 0.52, 0.61, 0.7, 0.1, 0.07], "other_optical_frequencies_cm-1": [172, 201, 211, 242, 253, 261, 284, 332, 364, 382, 453, 474, 509, 510, 584, 613, 629, 657], "highest_polar_longitudinal_frequency_cm-1": 712}, "ground_state": {"method": "r²SCAN+U", "program": "dft", "energy_above_hull_meV_per_atom": 67, "magnetic_order": "ferromagnetic"}, "notes_on_the_results": {"notes": ["Of the 14.2 that the ions add to the mean permittivity, 5.48 comes from the vibration at 104 cm⁻¹ (kinetic energy 87% Mn), 2.12 from that at 109 cm⁻¹ (85% Mn) and 1.28 from that at 448 cm⁻¹ (75% O and 15% Mn). The polar vibrations' mean frequency, weighted by what each adds and taken over inverse squares, is 139 cm⁻¹.", "The lowest optical vibration's kinetic energy is 87% Mn, and the highest one's 97% O.", "Where the gap without exact exchange is narrow or closed, as it is here, HSE06's electronic permittivity can be far off.", "The structure's symmetry forbids piezoelectricity.", "For comparison, the crystal was relaxed again and calculated wholly in PBEsol, with a U of 2.8 eV on Cr and 3.9 eV on Mn. Its volume there is 0.4% larger. Its gap on the k-mesh is then 0.47 eV. That gives a mean electronic permittivity of 11.15 and a static one of 24.5, with the lowest vibration at 100 cm⁻¹. That relaxation, and any run in PBEsol with phonons or Berry phases, count in this record's times, but not in its values.", "The remaining notes are on the crystal's structure and ground state.", "The crystal lies 67 meV per atom above another structure of this formula, one from our own calculations in space group Ia-3."]}, "run_times": {"this_property": ["r²SCAN+U finite-difference Γ-point phonons with their ground state (20 atoms, 196 k-points, spin-polarised): 9.4 min on 16 vCPUs (AMD EPYC).", "r²SCAN+U single point with Berry-phase polarisation, 21 runs (20 atoms, 7×7×7 k-mesh, spin-polarised): 22 to 93 s each on 16 vCPUs, summing to 27 min.", "HSE06 single point (20 atoms, 54 k-points, spin-polarised): 2.3 min on 16 vCPUs (AMD EPYC).", "HSE06 DFPT permittivity and Born charges with their ground state (20 atoms, 54 k-points, further k-points of its own for the field's response, spin-polarised): 3.8 min on 32 vCPUs (AMD EPYC).", "PBEsol+U single point, 4 runs (20 atoms, spin-polarised): from 7 s (32 k-points, light settings) to 13 s (54 k-points) on 4 vCPUs (AMD EPYC), summing to 40 s.", "PBEsol+U single point, 2 runs (20 atoms, spin-polarised): 8 s (196 k-points) and 17 s (256 k-points) on 16 vCPUs (AMD EPYC).", "PBEsol+U search for the lowest filling of the orbitals, 2 runs (20 atoms, 3×3×3 k-mesh, spin-polarised, light settings): 9 to 17 s each on 4 vCPUs (AMD EPYC).", "PBEsol+U relaxation (20 atoms, 108 k-points, spin-polarised, 6 steps): 12 s on 16 vCPUs (AMD EPYC).", "PBEsol+U single point with band energies, 3 runs (20 atoms, 196 k-points, spin-polarised): from 14 s (bands at 39 k-points) to 20 s (bands at 113 k-points) on 16 vCPUs (AMD EPYC), summing to 49 s.", "PBEsol+U DFPT Γ-point phonons, permittivity and Born charges with their ground state (20 atoms, 196 k-points, further k-points of its own for the field's response, spin-polarised): 3.6 min on 16 vCPUs (AMD EPYC).", "Together these used 14 vCPU-hours."]}}